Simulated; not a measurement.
{"formula": "Li2Ni3AsO8", "space_group": "R-3", "property": "lattice thermal conductivity", "of": {"temperature_K": 300}, "method": {"name": "the phonons' Boltzmann equation with three-phonon, four-phonon and isotope scattering but none by spins, and wave-like tunnelling between branches, on forces from r²SCAN+U", "program": "The DFT code, phono3py 4.13 and FourPhonon 1.3, with our own scripts for the force constants", "known_error": "In our test of r²SCAN near 300 K on 44 crystals that are bonded in three dimensions, it lay typically 13% above single crystals' measured values and 50% above polycrystals', and one in ten was off by a factor of 2. None of those was a metal or a magnet, or held hydrogen."}, "notes": ["The conductivity is a mean over directions, for the perfect lattice as it is at 0 K, whether or not that survives to this temperature.", "The force constants were fitted to the forces in 100 randomly displaced supercells, with Born charges found by perturbation theory with PBEsol+U, on the crystal as relaxed in that, with a U of 6.2 eV on Ni.", "The forces are those of the ferromagnetic state that was calculated, at 0 K. Heat that the spins carry is left out, and so is their scattering of phonons. That scattering would lower the lattice's part, above all where the spins are disordered. In our test at 300 K, MnF₂, MnO and MnTe, and NiO and Fe₂O₃ with a U, came out at 0.7 to 1.4 times their measured conductivities, but Cr₂O₃ at 3.4 times.", "The strongest bonds set the cubic forces' share, which says little of a loosely held atom.", "The carriers' medians are weighted by the heat that each mode carries, and that of the free path needn't be the product of the other two. These medians follow whichever modes still carry the heat, so more scattering can raise them.", "Branches are counted from the lowest at each wavevector.", "The phonons' mesh has 729 wavevectors, and a listed mode's share of the heat is that of all its equivalent wavevectors together. The modes nearest Γ also stand for the longer waves that the mesh misses, so their shares, and those of the lowest frequencies, depend on the mesh.", "Tunnelling between branches is in the conductivity, and is left out of the shares of the heat and of the medians.", "The grains' walls are taken to scatter every phonon. The values by axis within one grain include tunnelling.", "The crystal is taken as perfectly ordered, and any mixing of its elements on one kind of site, as in a solid solution, would usually lower the conductivity, and greatly if their masses differ widely.", "An element's sites are numbered in the order in which the structure lists them.", "The heat capacity and the diffusivity too are the vibrations' alone.", "Wavevectors q are in the reciprocal axes of the conventional cell.", "The remaining notes are on the crystal's structure and ground state.", "In our tests on oxides, the gap in r²SCAN with a U missed measured ones by 0.5 eV on average, and was about as often too wide as too narrow.", "r²SCAN+U can choose the wrong magnetic order, or give one to a crystal that really has none."], "caution": "The crystal's structure or ground state is in some doubt; see the notes after the results.", "values": {"conductivity_W_per_m_K": 23, "conductivity_by_axis_W_per_m_K": {"a": 21, "b": 21, "c": 26}, "isotopically_pure_conductivity_W_per_m_K": 23, "conductivity_in_100_nm_grains_W_per_m_K": 12, "conductivity_by_axis_within_one_100_nm_grain_W_per_m_K": {"a": 11, "b": 11, "c": 14}, "frequency_below_which_heat_is_carried_in_100_nm_grains_cm-1": {"50%": 114, "90%": 254}, "percent_of_heat_by_the_lowest_three_branches_in_100_nm_grains": 79, "lattice_thermal_diffusivity_mm2_per_s": 7.4, "isochoric_heat_capacity_MJ_per_m3_K": 3.04, "heat_carriers": {"median_free_path_nm": 78, "median_speed_km_per_s": 4.1, "median_lifetime_ps": 18, "percent_of_heat_capacity_that_carries_half_the_heat": 1.0}, "frequency_below_which_heat_is_carried_cm-1": {"50%": 85, "90%": 185}, "percent_of_heat_by_frequency_cm-1": {"0 to 50": 21, "50 to 100": 37, "100 to 150": 27, "150 to 200": 6, "200 to 250": 3, "250 to 300": 1, "over 300": 4}, "percent_of_heat_by_branch": {"1": 27, "2": 37, "3": 24, "4": 1, "5": 1, "6": 2, "7 to 42": 7}, "modes_that_carry_the_most_heat": [{"branch": 2, "at": "q = (1/9, 0, 0)", "equivalent_wavevectors": 6, "frequency_cm-1": 29, "speed_km_per_s": 4.5, "lifetime_ps": 150, "percent_of_heat": 5.7}, {"branch": 3, "at": "q = (1/9, 0, 0)", "equivalent_wavevectors": 6, "frequency_cm-1": 51, "speed_km_per_s": 6.8, "lifetime_ps": 59, "percent_of_heat": 5.4}, {"branch": 1, "at": "q = (1/9, 0, 0)", "equivalent_wavevectors": 6, "frequency_cm-1": 27, "speed_km_per_s": 4.3, "lifetime_ps": 120, "percent_of_heat": 4.2}, {"branch": 2, "at": "q = (1/9, 0, 1/3)", "equivalent_wavevectors": 6, "frequency_cm-1": 50, "speed_km_per_s": 4.6, "lifetime_ps": 68, "percent_of_heat": 2.6}, {"branch": 2, "at": "q = (0, 1/9, 1/3)", "equivalent_wavevectors": 6, "frequency_cm-1": 49, "speed_km_per_s": 4.5, "lifetime_ps": 63, "percent_of_heat": 2.3}, {"branch": 3, "at": "q = (0, 0, 1/3)", "equivalent_wavevectors": 2, "frequency_cm-1": 63, "speed_km_per_s": 7.9, "lifetime_ps": 44, "percent_of_heat": 2.1}, {"branch": 3, "at": "q = (0, 1/9, 1/3)", "equivalent_wavevectors": 6, "frequency_cm-1": 75, "speed_km_per_s": 7.0, "lifetime_ps": 24, "percent_of_heat": 2.1}, {"branch": 3, "at": "q = (1/9, 0, 1/3)", "equivalent_wavevectors": 6, "frequency_cm-1": 79, "speed_km_per_s": 6.8, "lifetime_ps": 24, "percent_of_heat": 2.0}], "heat_capacity_weighted_anharmonic_linewidth_percent_of_frequency": 0.69, "cubic_forces_at_classical_thermal_displacements_percent_of_harmonic": 14, "four_phonon_percent_of_heat_carrying_phonons_scattering": 2, "tunnelling_percent_of_conductivity": 2}, "structure": {"cell": {"a": 5.736, "c": 14.099}, "sites": [["Li", "6c", 0, 0, 0.368], ["Ni", "9d", 0.5, 0, 0.5], ["As", "3a", 0, 0, 0], ["O", "6c", 0, 0, 0.23], ["O", "18f", 0.0385, 0.492, 0.7454]], "relaxed_in": "r²SCAN+U (U = 2.4 eV on Ni)", "starting_structure": "a calculated one, made by putting other elements into a structure from the Materials Project or the Crystallography Open Database and relaxing it with the learned potential PET-OMat"}, "ground_state": {"method": "r²SCAN+U", "program": "dft", "energy_above_hull_meV_per_atom": 23, "magnetic_order": "ferromagnetic", "kind_of_order_is_decided_in_this_method": false}, "notes_on_the_results": {"notes": ["The conductivity would be 2% higher without four-phonon scattering, and unchanged in the relaxation-time approximation.", "Our own correction for the longest sound waves, which phono3py's mesh samples poorly, gives 13% of the conductivity.", "By the fitted force constants, the lowest optical mode at Γ is 195 cm⁻¹, with 46% of its kinetic energy on Ni, 38% on As and 15% on O; and the lowest mode of the waves that double the cell, at q = (1/2, 0, 1/2), is 93 cm⁻¹, moving the atoms mostly perpendicular to c, with 41% of its kinetic energy on Ni, 32% on O (23% on O2) and 26% on As. A mode can be low because its atoms are heavy, so these shares needn't show which atom is held most loosely.", "A separate calculation of its harmonic spectrum, by frozen waves, found no imaginary mode at its own wavevectors.", "The remaining notes are on the crystal's structure and ground state.", "The magnetic order is undecided, since the lowest states are too close to rank with confidence."]}, "run_times": {"this_property": ["Drawing of randomly displaced supercells: 1 s on 4 vCPUs (AMD EPYC).", "r²SCAN+U single point, 104 runs (spin-polarised): from 8 s (42 atoms, 12 k-points) to 96 s (70 atoms, 16 k-points) on 16 vCPUs, summing to 37 min.", "PBEsol+U single point, 5 runs (14 atoms, spin-polarised): from 4 s (50 k-points, light settings) to 12 s (7×7×7 k-mesh) on 4 vCPUs (AMD EPYC), summing to 32 s.", "PBEsol+U single point (14 atoms, 400 k-points, spin-polarised): 5 s on 16 vCPUs (AMD EPYC).", "PBEsol+U search for the lowest filling of the orbitals, 2 runs (14 atoms, 16 k-points, spin-polarised, light settings): 2 s each on 4 vCPUs (AMD EPYC).", "PBEsol+U relaxation (14 atoms, 5×5×5 k-mesh, spin-polarised, 7 steps): 33 s on 16 vCPUs (Intel Xeon).", "PBEsol+U single point with band energies, 3 runs (14 atoms, 7×7×7 k-mesh, spin-polarised): from 7 s (bands at 33 k-points) to 9 s (bands at 30 k-points) on 16 vCPUs (AMD EPYC), summing to 24 s.", "PBEsol+U DFPT permittivity and Born charges with their ground state (14 atoms, 6×6×6 k-mesh, further k-points of its own for the field's response, spin-polarised): 36 s on 16 vCPUs (Intel Xeon).", "phono3py and FourPhonon, phonon Boltzmann transport with three-phonon scattering and randomly sampled four-phonon processes, after a fit of force constants to given forces (14 atoms, 729 three-phonon q-points): 6.4 min on 16 vCPUs (AMD EPYC).", "Together these used 12 vCPU-hours."]}}